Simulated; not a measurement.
{"formula": "Ba13Sn8Si6As22", "space_group": "I-42m", "property": "effective masses", "method": {"name": "r²SCAN+rVV10 without spin–orbit coupling or phonons, as the bare bands' conductivity masses, averaged over each edge's carriers at 300 K", "program": "The DFT code and BoltzTraP2 26.3.1", "known_error": "In our tests against HSE06 with spin–orbit coupling, r²SCAN's mean masses were 8% off for the electrons of 12 semiconductors and 13% off for the holes of nine, which were mostly too light."}, "notes": ["A carrier's mass is the harmonic mean over directions.", "The distance to the next band is the least at one k-point, among the states within 0.1 eV of the edge.", "Spin–orbit coupling on its heavy atoms can change the masses markedly.", "Coordinates of k are in the reciprocal axes of the conventional cell."], "caution": "The crystal's structure or ground state is in some doubt; see the notes after the results.", "structure": {"cell": {"a": 14.488, "c": 13.624}, "sites": [["Ba", "2a", 0, 0, 0], ["Ba", "8i", 0.1675, 0.1675, 0.326], ["Ba", "16j", 0.1255, 0.367, 0.5844], ["Sn", "16j", 0.0497, 0.2279, 0.8334], ["Si", "4d", 0, 0.5, 0.25], ["Si", "8i", 0.0846, 0.0846, 0.5994], ["As", "4e", 0, 0, 0.2844], ["As", "8g", 0.1868, 0, 0.5], ["As", "8i", 0.1695, 0.1695, 0.9738], ["As", "8i", 0.1791, 0.1791, 0.6981], ["As", "16j", 0.0922, 0.3982, 0.3444]], "relaxed_in": "r²SCAN+rVV10", "starting_structure": "a measured one from the Crystallography Open Database"}, "values": {"electron_mass_mₑ": 0.85, "electron_masses_by_direction_mₑ": {"in the ab plane": 1.0, "along c": 0.65}, "electron_density_of_states_mass_mₑ": 0.85, "effective_density_of_conduction_states_at_300_K_per_cm3": 2e+19, "conduction_bottom_at": "zone-boundary point k = (1, 0, 0)", "distance_to_the_next_conduction_band_eV": 0.22, "hole_mass_mₑ": 2.7, "hole_masses_by_direction_mₑ": {"in the ab plane": 2.2, "along c": 4.8}, "hole_density_of_states_mass_mₑ": 4.1, "effective_density_of_valence_states_at_300_K_per_cm3": 2.1e+20, "valence_top_at": "zone-boundary point k = (0.5, 0.5, 0)", "distance_to_the_next_valence_band_eV": 0.0}, "ground_state": {"method": "r²SCAN+rVV10", "program": "dft", "energy_above_hull_meV_per_atom": 0, "magnetic_order": "none"}, "notes_on_the_results": {"notes": ["The remaining notes are on the crystal's structure and ground state.", "At its size, the gap in r²SCAN+rVV10 is typically 20 to 40% too narrow, by our tests, and can be under half the real one."]}, "run_times": {"this_property": ["r²SCAN+rVV10 single point with band energies, 5 runs (49 atoms, 2×2×2 k-mesh): from 36 s (bands at 9 k-points) to 17 min (bands at 320 k-points) on 16 vCPUs (AMD EPYC), summing to 39 min.", "BoltzTraP2, band interpolation and Boltzmann transport (49 atoms, 10 bands, 211 irreducible k-points): 3 s on 4 vCPUs (Intel Xeon).", "Together these used 10 vCPU-hours."]}}